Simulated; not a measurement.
{"formula": "Hf3ZrS8", "space_group": "R-3m", "property": "point defect", "of": {"defect": "Al on Zr's site"}, "method": {"name": "HSE06 supercell at one k-point, with the atoms held where r²SCAN+rVV10 left them after a search in PBEsol, and corrected for its size", "program": "VASP 6.6.1, with our DFT code for the band gap and the permittivities, and pydefect 0.10.1 for the correction", "known_error": "Only two deep acceptors' levels were checked, which were 0.06 and 0.13 eV deeper than measured; it binds localised holes less deeply than our study in r²SCAN, by up to 2 eV in the widest gaps."}, "notes": ["Charges from +1 to −1 were calculated, in a supercell of 48 atoms whose images lie 10.3 Å apart. There, at one mean-value k-point, away from Γ, VASP relaxed nine defect structures with PBEsol, and then, with r²SCAN+rVV10, the best at each charge that the defect held. A relaxation stops, often at its first step in the second functional, once it is predicted to gain under 4 meV more in the first or 8 meV in the second, and that gain is counted. One that runs out of steps may have up to 50 meV left. The size correction (after Kumagai and Oba) uses a static permittivity of 5 to 38 by axis.", "VASP then ran HSE06 on three of the defect's structures and on the perfect cell, with the atoms held. Those are the states that were stable in r²SCAN or might become so, and the hybrid hasn't tested any other charge. The valence-band top is the perfect cell's highest level, moved by r²SCAN's step from its k-point to the true top, and the gap of 1.7 eV is HSE06's by our DFT code. These values leave out spin–orbit coupling, which hardly changes the ground state's gap.", "This Al has no valence electron left to give once the defect's charge is −1, so at +1 the further holes are on the host's atoms. Only the nearest neighbours are listed, so longer bonds may be left out.", "The remaining notes are on the crystal's structure and ground state.", "The gap in r²SCAN+rVV10 is typically 20 to 30% too narrow, by our tests."], "values": {"host_band_gap_eV": 1.7, "stable_charges": [1, -1], "transition_levels": [{"charges": "+1/-1", "above_valence_band_eV": 0.33, "below_conduction_band_eV": 1.37}]}, "structure": {"cell": {"a": 7.289, "c": 18.011}, "sites": [["Hf", "9d", 0.5, 0, 0.5], ["Zr", "3b", 0, 0, 0.5], ["S", "6c", 0, 0, 0.2463], ["S", "18h", 0.1653, 0.8347, 0.0868]], "relaxed_in": "r²SCAN+rVV10", "starting_structure": "a calculated one from the Alexandria database"}, "ground_state": {"method": "r²SCAN+rVV10", "program": "our DFT code", "energy_above_hull_meV_per_atom": 8, "magnetic_order": "none"}, "notes_on_the_results": {"notes": ["As the Fermi level rises through the gap, the defect's charge goes from +1 to −1. (+1/−1) lies 0.33 eV above the valence-band top and 1.37 eV below the conduction-band bottom. It takes more than one electron at once (negative U), and there the charge 0 lies 0.23 eV higher.", "Counting from the valence-band top, the study from r²SCAN+rVV10's energies, in the same gap, has (+1/0) at 0.16 eV; (0/−1) at 0.19 eV. That study's energy at a charge of 0 isn't plain r²SCAN's, whose self-interaction tends to spread a carrier. The trapped hole's energy is taken from its orbital, as calculated in the same structure without that carrier.", "At a charge of −1, it has 6 S at 2.45 to 2.48 Å, where Zr had 6 S at 2.56 Å. At a charge of +1, it has 6 S at 2.28 to 2.49 Å, where Zr had 6 S at 2.56 Å, and lies 0.5 Å off the site, and 2 S atoms have moved 0.7 Å towards the defect's site, and two S have formed a bond of 2.21 Å."]}, "run_times": {"this_property": ["Our DFT code, r²SCAN single point, 2 runs (12 atoms): 9 s (50 k-points) and 12 s (5×5×5 k-mesh) on 4 vCPUs (AMD EPYC).", "Our DFT code, r²SCAN single point with band energies, 2 runs (12 atoms, 50 k-points): 11 s (bands at 11 k-points) and 16 s (bands at 33 k-points) on 4 vCPUs (AMD EPYC).", "Our DFT code, HSE06 single point with band energies (12 atoms, 4×4×4 k-mesh, bands at 1 k-point): 67 s on 16 vCPUs (AMD EPYC).", "Our DFT code, r²SCAN single point with band energies (12 atoms, 4×4×4 k-mesh, bands at 4 k-points): 7 s on 4 vCPUs (AMD EPYC).", "Our DFT code, r²SCAN DFPT Γ-point phonons, permittivity and Born charges with their ground state (12 atoms, 108 k-points, 6×6×6 k-mesh for the density and further k-points of its own for the field's response): 78 s on 16 vCPUs (AMD EPYC).", "pydefect, finite-size charge corrections, 15 runs: 2 to 4 s each on 4 vCPUs (AMD EPYC), summing to 41 s.", "Its runs, timed or not, include those on the perfect crystal, and the semilocal search for the defect's structures."]}}